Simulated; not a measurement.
{"formula": "La2WO6", "space_group": "Pmn2_1", "property": "point defect", "of": {"defect": "interstitial H"}, "method": {"name": "DD-RSH-CAM supercell at one k-point, with the atoms held where r²SCAN left them after a search in PBEsol, and corrected for its size", "program": "VASP 6.6.1, with our DFT code for the band gap and the permittivities, and pydefect 0.10.1 for the correction", "known_error": "This sort of defect wasn't checked systematically, but donors' levels deeper than 0.1 eV were 0.4 eV from measured ones on average, and anion vacancies' 0.2 eV."}, "notes": ["Charges from +1 to −1 were calculated, in a supercell of 108 atoms whose images lie 10.5 Å apart. There, at one mean-value k-point, away from Γ, VASP relaxed eleven defect structures with PBEsol, and then, with r²SCAN, the best at each charge that the defect held. A relaxation stops, often at its first step in the second functional, once it is predicted to gain under 4 meV more in the first or 8 meV in the second, and that gain is counted. One that runs out of steps may have up to 50 meV left. The size correction (after Kumagai and Oba) uses a static permittivity of 18 to 25 by axis.", "Only its likeliest places were calculated, so a lower one may have been missed. Only the nearest neighbours are listed, so longer bonds may be left out.", "The remaining notes are on the crystal's structure and ground state.", "A real form can lie above another if it is made at high pressure or temperature. DFT can also misrank two forms, as r²SCAN puts rutile above anatase, and hcp Co above bcc.", "In a wide-gap oxide of Ti, V, Nb, Ta, Mo or W, the gap in r²SCAN is typically 0 to 15% below the measured edge of absorption, by our tests."], "structure": {"cell": {"a": 16.578, "b": 8.89, "c": 5.529}, "sites": [["La", "2a", 0, 0.0371, 0], ["La", "2a", 0, 0.7106, 0.4158], ["La", "4b", 0.1598, 0.0059, 0.5065], ["La", "4b", 0.1811, 0.3411, 0.0371], ["W", "2a", 0, 0.2492, 0.5205], ["W", "4b", 0.1682, 0.7299, 0.989], ["O", "2a", 0, 0.0077, 0.5414], ["O", "2a", 0, 0.4482, 0.5373], ["O", "4b", 0.0794, 0.2117, 0.2743], ["O", "4b", 0.0837, 0.2139, 0.7565], ["O", "4b", 0.0957, 0.874, 0.17], ["O", "4b", 0.0996, 0.7709, 0.7283], ["O", "4b", 0.1108, 0.5828, 0.1494], ["O", "4b", 0.2296, 0.572, 0.8593], ["O", "4b", 0.2416, 0.798, 0.231], ["O", "4b", 0.2449, 0.8608, 0.7701]], "relaxed_in": "r²SCAN", "starting_structure": "a measured one from the Crystallography Open Database"}, "values": {"host_band_gap_eV": 5.61, "stable_charges": [1, 0, -1], "transition_levels": [{"charges": "+1/0", "above_valence_band_eV": 4.29, "below_conduction_band_eV": 1.32}, {"charges": "0/-1", "above_valence_band_eV": 4.78, "below_conduction_band_eV": 0.84}]}, "ground_state": {"method": "r²SCAN", "program": "our DFT code", "energy_above_hull_meV_per_atom": 7, "magnetic_order": "none"}, "notes_on_the_results": {"notes": ["VASP then ran DD-RSH-CAM on four of the defect's structures and on the perfect cell, with the atoms held. Those are the states that were stable in r²SCAN or might become so, and the hybrid hasn't tested any other charge. The valence-band top is the perfect cell's highest level, moved by r²SCAN's step from its k-point to the true top, and the gap of 5.6 eV is DD-RSH-CAM's by our DFT code. These values leave out spin–orbit coupling, which narrows the ground state's gap by 0.04 eV. DD-RSH-CAM's share of exact exchange falls from 100% at short range to 23% at long range, which is the inverse of the crystal's electronic permittivity, and is half way between at 0.4 Å. Where a band edge is made of d levels whose shell isn't full, DD-RSH-CAM's gap can be far too wide: by 1 to 3 eV in the monoxides from MnO to NiO (Liu et al., 2020, J. Phys.: Condens. Matter 32, 015502). In our tests it is 0.7 eV too wide in TiO₂, whose shell is empty, and in LiCoO₂, whose cobalt has no moment, it is 6.5 eV where HSE06 gives 4.2.", "As the Fermi level rises through the gap, the defect's charge goes from +1 to 0, then −1. (+1/0) lies 4.29 eV above the valence-band top and 1.32 eV below the conduction-band bottom. (0/−1) lies 4.78 eV above the valence-band top and 0.84 eV below the conduction-band bottom.", "Counting from the valence-band top, the study from r²SCAN's energies, in HSE06's gap of 4.3 eV, has (+1/0) at 3.50 eV; (0/−1) unsettled at 3.52 eV. That puts (+1/0) 0.84 eV below HSE06's conduction-band bottom. That study's energy at a charge of 0 isn't plain r²SCAN's, whose self-interaction tends to spread a carrier. The trapped electron's energy is taken from its orbital, as calculated in the same structure without that carrier.", "At a charge of +1, it has 1 O at 1.00 Å. At a charge of 0, with one unpaired electron and 82% of the atoms' spin on one W, it has 1 O at 0.99 Å. At a charge of −1, it has 1 W at 1.89 Å, 2 O at 2.15 to 2.19 Å and 2 La at 2.43 to 2.65 Å.", "With self-interaction taken out, the study in r²SCAN traps an electron 0.84 eV from the conduction-band bottom, at a charge of 0. Methods can differ by half an eV or more on such a carrier, even on one structure.", "The remaining notes are on the crystal's structure and ground state.", "The crystal lies 7 meV per atom above another structure of this formula, one from the Materials Project in space group P2_12_12_1."]}, "run_times": {"this_property": ["Our DFT code, r²SCAN DFPT permittivity and Born charges with their ground state (54 atoms, 12 k-points, further k-points of its own for the field's response): 2.1 min on 16 vCPUs (AMD EPYC).", "Our DFT code, RPA@r²SCAN dielectric matrix at one q-point with its ground state (54 atoms, 2 k-points, 3,399 empty bands, 100 eV screening cutoff): 7.2 min on 16 vCPUs (AMD EPYC).", "Our DFT code, DD-RSH-CAM single point (54 atoms, 8 k-points): 3.9 min on 32 vCPUs (AMD EPYC).", "Our DFT code, DD-RSH-CAM's screened stand-in single point with band energies (54 atoms, 8 k-points, bands at 2 k-points): 6.3 min on 32 vCPUs (AMD EPYC).", "Our DFT code, r²SCAN single point (54 atoms, 12 k-points): 43 s on 4 vCPUs (AMD EPYC).", "Our DFT code, HSE06 single point with band energies (54 atoms, 8 k-points, bands at 2 k-points): 6.3 min on 32 vCPUs (AMD EPYC).", "Our DFT code, r²SCAN single point with band energies (54 atoms, 30 k-points, bands at 4 k-points): 30 s on 16 vCPUs (AMD EPYC).", "Our DFT code, r²SCAN DFPT Γ-point phonons, permittivity and Born charges with their ground state (54 atoms, 12 k-points, further k-points of its own for the field's response): 8.0 min on 16 vCPUs (AMD EPYC).", "pydefect, finite-size charge corrections, 20 runs: 2 to 5 s each on 4 vCPUs, summing to 54 s.", "Its runs, timed or not, include those on the perfect crystal, and the semilocal search for the defect's structures."]}}